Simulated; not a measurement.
{"formula": "WMoS4", "space_group": "Amm2", "property": "infrared spectrum", "method": {"name": "r²SCAN+rVV10, from the harmonic vibrations at Γ and the Born charges, with the response to a field in r²SCAN", "program": "dft", "known_error": "In our tests of r²SCAN on 200 measured infrared and Raman lines of 41 crystals, half of the frequencies were within 1.6% and nine in ten within 7%, soft ones worst, but no intensity was compared with a measurement."}, "notes": ["By symmetry, the optical modes are 2A2, seen in Raman spectra alone; and 5A1 + 3B1 + 5B2, seen in both Raman and infrared spectra.", "Only a few kinds of bond are examined in naming a mode's motion, so it may also stretch others.", "The lines are at their harmonic, transverse frequencies. Stability away from Γ wasn't calculated. Intensities are areas, averaged over directions and for a mole of the formula as it's written. A relative one has the largest as 100, and is null where symmetry forbids the line. Brackets give the direction of the field that is absorbed. Only the main shares of the kinetic energy are given.", "The values leave out spin–orbit coupling.", "The remaining notes are on the crystal's structure and ground state.", "The gap in r²SCAN+rVV10 is typically 20 to 30% too narrow, by our tests."], "caution": "Some of these results are doubtful; see the notes after them.", "values": {"infrared_active_lines": 13, "strongest_line_cm-1": 381, "its_intensity_km_per_mol": 20.7, "total_intensity_km_per_mol": 57.5, "highest_polar_longitudinal_frequency_cm-1": 459, "lines": [{"frequency_cm-1": 150, "symmetry": "B1 (∥ a)", "relative_intensity": 1, "raman_active": true, "kinetic_energy": "Mo 36%, S 33%, W 31%"}, {"frequency_cm-1": 166, "symmetry": "B2 (∥ b)", "relative_intensity": 0, "raman_active": true, "kinetic_energy": "Mo 39%, W 34%, S 27%"}, {"frequency_cm-1": 203, "symmetry": "A1 (∥ c)", "relative_intensity": 15, "raman_active": true, "kinetic_energy": "Mo 41%, W 40%, S 19%"}, {"frequency_cm-1": 289, "symmetry": "B2 (∥ b)", "relative_intensity": 0, "raman_active": true, "kinetic_energy": "S 100%"}, {"frequency_cm-1": 294, "symmetry": "A2", "relative_intensity": null, "raman_active": true, "kinetic_energy": "S 100%"}, {"frequency_cm-1": 317, "symmetry": "A2", "relative_intensity": null, "raman_active": true, "kinetic_energy": "S 100%"}, {"frequency_cm-1": 346, "symmetry": "B1 (∥ a)", "relative_intensity": 5, "raman_active": true, "kinetic_energy": "S 76%, W 23%", "motion": "stretches W–S"}, {"frequency_cm-1": 347, "symmetry": "B2 (∥ b)", "relative_intensity": 0, "raman_active": true, "kinetic_energy": "S 99%", "motion": "stretches W–S and Mo–S"}, {"frequency_cm-1": 367, "symmetry": "A1 (∥ c)", "relative_intensity": 2, "raman_active": true, "kinetic_energy": "S 98%"}, {"frequency_cm-1": 372, "symmetry": "A1 (∥ c)", "relative_intensity": 89, "raman_active": true, "kinetic_energy": "S 70%, Mo 17%", "motion": "stretches W–S"}, {"frequency_cm-1": 378, "symmetry": "B2 (∥ b)", "relative_intensity": 0, "raman_active": true, "kinetic_energy": "S 79%", "motion": "stretches W–S"}, {"frequency_cm-1": 381, "symmetry": "B1 (∥ a)", "relative_intensity": 100, "raman_active": true, "kinetic_energy": "S 60%, Mo 39%", "motion": "stretches Mo–S"}, {"frequency_cm-1": 406, "symmetry": "A1 (∥ c)", "relative_intensity": 29, "raman_active": true, "kinetic_energy": "S 81%, Mo 16%", "motion": "stretches Mo–S"}, {"frequency_cm-1": 422, "symmetry": "A1 (∥ c)", "relative_intensity": 0, "raman_active": true, "kinetic_energy": "S 100%", "motion": "stretches W–S"}, {"frequency_cm-1": 458, "symmetry": "B2 (∥ b)", "relative_intensity": 35, "raman_active": true, "kinetic_energy": "S 64%, Mo 29%", "motion": "stretches Mo–S"}]}, "structure": {"cell": {"a": 3.179, "b": 12.642, "c": 5.488}, "sites": [["W", "2a", 0, 0, 0], ["Mo", "2b", 0.5, 0, 0.4978], ["S", "4d", 0, 0.1233, 0.3319], ["S", "4e", 0.5, 0.1231, 0.8329]], "relaxed_in": "r²SCAN+rVV10", "starting_structure": "a calculated one from the Open Quantum Materials Database"}, "ground_state": {"method": "r²SCAN+rVV10", "program": "dft", "energy_above_hull_meV_per_atom": 3, "magnetic_order": "none"}, "notes_on_the_results": {"notes": ["The second strongest line, at 372 cm⁻¹, is 89% as strong as the strongest, so a small error could make them change places.", "The Born charges, as means over directions and each element's atoms, are −0.15 for W, −0.91 for Mo and 0.27 for S. A line's dipole needn't follow from the mean Born charges, since their principal values run from −1.21 to −0.56 for Mo.", "In this method a strain lowers the structure's energy, so it is mechanically unstable, and these values are for it undistorted.", "The remaining notes are on the crystal's structure and ground state.", "The crystal's relaxation moved far from the starting structure."]}, "run_times": {"this_property": ["r²SCAN+rVV10 finite-difference Γ-point phonons with their ground state (6 atoms, 168 k-points): 31 s on 16 vCPUs (AMD EPYC).", "r²SCAN DFPT permittivity and Born charges with their ground state (6 atoms, 168 k-points, further k-points of its own for the field's response): 8 s on 16 vCPUs (AMD EPYC).", "Together these used 10 vCPU-minutes."]}}